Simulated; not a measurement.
{"formula": "MgO", "space_group": "Fm-3m", "property": "point defect", "of": {"defect": "interstitial Ag"}, "method": {"name": "HSE06 supercell at one k-point, with the atoms relaxed from where r²SCAN left them after a search in PBEsol, and corrected for its size, with r²SCAN's changes of energy in a larger supercell of 160 atoms", "program": "VASP 6.6.1, with our DFT code for the band gap and the permittivities, and pydefect 0.10.1 for the correction", "known_error": "Twelve levels of V to Ni in five semiconductors, none an oxide or halide, lay 0.2 eV too near the valence band on average and up to 0.75; those tests had no larger supercell, no relaxation in the hybrid and no 4d or 5d guest. This method failed a later check on impurities of many sorts, though it would have passed without the cases in Ge. It missed 11 of 52 measured levels, and we allowed at most a fifth. With each missed one put at a band edge, it was off by 17% of the gap on average, and a guess of mid-gap by 24%. That leaves out 54 more, which it hadn't settled or hadn't been run for. Of the 33 in hosts other than Ge it missed 2, and was off by 9%, against that guess's 24%."}, "notes": ["Charges from +3 to −1 were calculated, in a supercell of 78 atoms whose images lie 9.9 Å apart. There, at one mean-value k-point, away from Γ, VASP relaxed eleven defect structures with PBEsol, and then, with r²SCAN, the best at each charge that the defect held. A relaxation stops, often at its first step in the second functional, once it is predicted to gain under 4 meV more in the first or 8 meV in the second, and that gain is counted. One that runs out of steps may have up to 50 meV left. The size correction (after Kumagai and Oba) uses a static permittivity of 9.8.", "Each charge's spin was chosen at a k-point that splits degenerate levels, and in PBEsol unless another came close there, so a higher one may be the true one. Only its likeliest places were calculated, so a lower one may have been missed. Only the nearest neighbours are listed, so longer bonds may be left out.", "The remaining notes are on the crystal's structure and ground state.", "The gap in r²SCAN is typically 20 to 30% too narrow, by our tests."], "caution": "Some of these results are doubtful; see the notes after them.", "values": {"host_band_gap_eV": 6.54, "stable_charges": [3, 2, 1, 0, -1], "transition_levels": [{"charges": "+3/+2", "above_valence_band_eV": 0.16, "below_conduction_band_eV": 6.38}, {"charges": "+2/+1", "above_valence_band_eV": 0.84, "below_conduction_band_eV": 5.7}, {"charges": "+1/0", "above_valence_band_eV": 5.64, "below_conduction_band_eV": 0.9}, {"charges": "0/-1", "above_valence_band_eV": 6.29, "below_conduction_band_eV": 0.25}], "capture_of_a_carrier": {"charge_before": 0, "captures": "hole", "zero_phonon_line_eV": 5.64, "relaxation_energy_eV": 0.8, "mean_phonon_energy_meV": 84, "huang_rhys_factor": null, "classical_barrier_to_nonradiative_capture_eV": 7.36, "emission_peak_if_radiative_eV": 4.84, "emission_width_at_300_K_eV": 0.63}}, "structure": {"cell": {"a": 4.204}, "sites": [["Mg", "4a", 0, 0, 0], ["O", "4b", 0.5, 0.5, 0.5]], "relaxed_in": "r²SCAN", "starting_structure": "a measured one from the Crystallography Open Database"}, "ground_state": {"method": "r²SCAN", "program": "our DFT code", "energy_above_hull_meV_per_atom": 0, "magnetic_order": "none"}, "notes_on_the_results": {"notes": ["VASP then relaxed the perfect cell and five of the defect's structures in HSE06, on the same lattice. The perfect cell's atoms hardly moved. The valence-band top is the perfect cell's highest level, moved by r²SCAN's step from its k-point to the true top, and the gap of 6.5 eV is HSE06's by our DFT code.", "With r²SCAN, VASP also relaxed the states that are stable or nearly so in a larger supercell, of 160 atoms whose images lie 12.6 Å apart, and corrected them likewise. That changed their energies by −0.43 eV at +3, −0.26 eV at +2, −0.16 eV at +1, −0.14 eV at 0 and −0.13 eV at −1. HSE06 wasn't run in that cell, and its energies at those charges are given the same changes. A still larger cell might move a level by up to as much again, either way.", "As the Fermi level rises through the gap, the defect's charge goes from +3 to +2, then +1, then 0, then −1. (+3/+2) lies 0.16 eV above the valence-band top and 6.38 eV below the conduction-band bottom. (+2/+1) lies 0.84 eV above the valence-band top and 5.70 eV below the conduction-band bottom. (+1/0) lies 5.64 eV above the valence-band top and 0.90 eV below the conduction-band bottom. (0/−1) lies 6.29 eV above the valence-band top and 0.25 eV below the conduction-band bottom.", "Counting from the valence-band top, the study from r²SCAN's energies, in the same gap, has (+3/+2) at 0.45 eV; (+2/+1) at 1.15 eV; (+1/0) at 5.65 eV; (0/−1) at 6.30 eV.", "At a charge of +1, it has 4 O at 2.00 to 2.25 Å and 4 Mg at 2.21 to 2.38 Å. At a charge of 0, with one unpaired electron and 62% of the atoms' spin on one Ag and four O, it has 4 O at 2.16 Å and 4 Mg at 2.27 Å. At a charge of +2, with one unpaired electron and 39% of the atoms' spin on one Ag, it has 2 O at 1.92 Å and 2 Mg at 2.21 Å, and 2 Mg atoms have moved 0.7 Å away from it. At a charge of −1, it has 4 O at 2.25 Å and 4 Mg at 2.27 Å. At a charge of +3, it has 4 O at 1.89 to 2.14 Å and 2 Mg at 2.25 Å, and 2 Mg atoms have moved 0.8 Å away from it.", "The defect's own relaxation in HSE06 gained 0.14 eV at +3, 0.02 eV at +2, 0.02 eV at +1, 0.01 eV at 0 and 0.01 eV at −1.", "At a charge of 0 the defect can capture a hole from the valence-band top, which frees 5.64 eV. The atoms then move, by 4.9 amu^½ Å in mass-weighted distance, and give 0.80 eV to phonons, so the emission peaks at 4.84 eV. Of that relaxation, 0.47 eV is the correction for the cell's size, mostly for the ions' polarisation beyond it. The motion and its forces are only those within the cell. By the forces that set off that motion, the phonons' mean energy is 84 meV, and so the Huang–Rhys factor is 9.5. That makes the band 0.61 eV wide at half its height in the cold, and 0.63 eV at 300 K. The two states' parabolas cross 7.4 eV up, which is the classical barrier to capture without light. Any error in HSE06's gap passes into these energies. Stiff modes rule the phonons' mean energy, and far softer ones the atoms' motion, so that Huang–Rhys factor can't be trusted. This isn't the light of a transition within Ag's own d or f shells, which wasn't calculated. In our one test, HSE06 put the emission of C in GaN 0.6 eV too low.", "Where Ag has a partly filled d or f shell, its levels are less sure, since its starting structures and spins come from semilocal functionals, and a hybrid too can misplace such a shell. That near the valence-band top, and at so high a charge, (+3/+2) may not lie in the gap at all, given the error of the correction for the cell's size.", "In the study in r²SCAN, the last hole at a charge of +3 is bound hardly more deeply, if at all, than one that traps itself in the perfect crystal, which gains 0.33 eV with its self-interaction avoided. So it may belong or pass to the host, and that charge may not be stable. HSE06 often makes so wide a gap too narrow, by a few tenths of an eV or, in the widest, by over 2 eV, so levels may lie further from one edge or both than is given, and one just inside the true gap may be missed.", "The functionals r²SCAN, HSE06 and DD-RSH-CAM agree that this defect can turn positive (a donor level) or negative (an acceptor level), and that it is stable at a charge of +3, +2, +1, 0 and −1. A level counts here however deep it is, and needn't dope the crystal. Further charges may be stable in DD-RSH-CAM. Of the levels that can be compared, (+3/+2) differs most: r²SCAN, HSE06 and DD-RSH-CAM put it 7%, 2% and 15% of the way up their gaps, and differ by 13% of the gap. These results aren't independent: each hybrid starts from r²SCAN's structures and spins and tries no other charge, and r²SCAN takes HSE06's band edges.", "Across a series of dopants between the atoms in this crystal, r²SCAN, HSE06 and DD-RSH-CAM mostly agree on the trend of the levels that all three give as values. Among 10 dopants, 93 pairs of those levels have the same charges and lie at least 5% of the gap apart in some functional, and all three put 79 of these pairs in the same order. That leaves out any level that one of them doesn't settle, on which they may agree less. On whether a dopant can turn positive, negative, both or neither anywhere in the gap, they agree for 8 of the 9 whose stable charges all three give.", "The remaining notes are on the crystal's structure and ground state.", "Learned potentials relaxed some other structures of this formula and put them higher, and DFT didn't calculate them, so one may still be lower."]}, "run_times": {"this_property": ["Our DFT code, r²SCAN single point (2 atoms, 8×8×8 k-mesh): 4 s on 4 vCPUs (Intel Xeon).", "Our DFT code, HSE06 single point (2 atoms, 7×7×7 k-mesh): 2 s on 16 vCPUs (Intel Xeon).", "Our DFT code, r²SCAN single point with band energies (2 atoms, 10×10×10 k-mesh, bands at 4 k-points): 6 s on 4 vCPUs (Intel Xeon).", "Our DFT code, r²SCAN DFPT Γ-point phonons, permittivity and Born charges with their ground state (2 atoms, 8×8×8 k-mesh, further k-points of its own for the field's response): 7 s on 4 vCPUs (Intel Xeon).", "pydefect, finite-size charge corrections, 22 runs: 2 to 3 s each on 4 vCPUs, summing to 46 s.", "Its runs, timed or not, include those on the perfect crystal, and the semilocal search for the defect's structures."]}}